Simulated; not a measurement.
{"step": "MoO2(acac)2* → MoO2(CH3C(O)CHC(CH2)O)(acac)* + H*", "abbreviations": {"acac": "acetylacetonate, C5H7O2"}, "face": "Mo(321)", "about": "Part of a network of reactions for the thermal atomic layer deposition of Mo on itself. The slab was cut from the crystal at rev-vdW-DF2's lattice (a = 3.149 Å), and is 8.2 Å thick, with its lowest 45% of atoms held. It has narrow (110) terraces, between close-packed steps. In rev-vdW-DF2's tests of this slab with Cl, CO and an adatom, a finer k-mesh than the energies' moved an energy of adsorption by up to 0.02 eV (0.9%), a wider cell (where the site was the same) by 0.010 eV (0.5%), and more held layers by 0.007 eV (0.4%), where the percentages are of those energies' mean size.", "method": "Plane-wave PAW DFT in our DFT code. rev-vdW-DF2 made the structures and vibrations, from starts that learned potentials proposed, and r²SCAN+rVV10, optB88-vdW and RPBE are single points on those structures. optB88-vdW is close kin to rev-vdW-DF2, so their agreement shows little, and RPBE has no dispersion, so it binds large fragments too weakly. A star marks what is adsorbed. Each fragment is alone in its cell on a clean face, where a film that grows is crowded and rough. Energies are electronic, with no zero-point energy unless they say so. The slab is Mo99, with its lowest 45 atoms held, in a cell of 1.67 nm² by 27.5 Å, with a dipole correction. Its k-mesh is 2×2 shifted for structures and 2×2 shifted for energies, which are extrapolated from a Gaussian smearing of 0.2 eV. Each energy had a search for lower electronic states. rev-vdW-DF2's also tested for a magnet, and the other methods have spin only where it found one. Wavenumbers are with the slab held still, so by the reduced mass the stretch of a bond to one of its atoms is too low, by up to about half where that atom is much the lighter. Reactants and products are each at their lowest found, and apart, from runs that aren't among those timed here. For a metal complex that any cycle doses, a whole silane, H2, O2, O3 and N2O, that is only among the forms in which it lands from the gas. Free molecules and solids were relaxed in rev-vdW-DF2 too, in cells and meshes of their own, and each method has one cutoff for them and the slab. Atoms count as bonded within 1.22 times the sum of their covalent radii plus 0.1 Å, and hollows of different stacking aren't told apart.", "search": "The learned potential PET-MAD began 18 scans and 40 guesses with the bonds half made, and refined the lowest, which it also tried at 24 other places. Another learned potential climbed from 32 copies of the lowest tops. A second search began from a low pose of MoO2(acac)2* that DFT had relaxed. DFT tried 7 of the lowest paths, and a lower one may exist. Moves between sites and conformers are taken to be faster than the step. One calculator jumped between all these structures, which is the likely cause of any warning on its trajectory's energy.", "known_errors": ["Against 15 barriers of small molecules on Ru, Rh, Ir and NiAl, derived from measurements (three are those of functionals that match molecular beams, one of them RPBE), the mean absolute error was 0.41 eV (46% of the mean size) in rev-vdW-DF2, 0.50 (55%) in r²SCAN+rVV10, 0.35 (39%) in optB88-vdW and 0.16 (18%) in RPBE. On average rev-vdW-DF2 put the 7 from the gas 0.56 eV (77%) too low, the 5 splittings on the surface 0.29 eV (31%) too low and the 3 recombinations 0.28 eV (22%) too high. In rev-vdW-DF2, 29 differences between them of over 0.2 eV (0.87 on average) were 58% off, and 86% had the right sign. So rev-vdW-DF2 missed our pass mark (0.2 eV and 25%, with differences under 50% off and 85% right in sign). RPBE met it. Trends between faces are barely tested. No measured case had a halogen, a precursor or a large ligand, or was on Mo or a silicide.", "In all 26 whole reactions that were checked against tabulated enthalpies (of metal halides, carbonyls and RuO₄), all four methods put the way from the gaseous precursor to the film too far uphill, by a mean 1.6 to 1.9 eV a molecule (47% to 57% of the mean size). Their spread doesn't show this error, and how it's shared among the steps is unknown.", "A random 162 steps were searched again on PET-MAD alone, about three times as hard and from another seed. In rev-vdW-DF2 its top was over 0.1 eV lower (about 14% of a typical barrier) in 24, and that much higher in 11. Only 10 of the lower ones were converged saddles that lead to the products, and those were at most 0.5 eV lower.", "As a test of the program alone, VASP made r²SCAN+rVV10 single points on the same structures for 1099 steps of smaller fragments without spin. Its barriers differed from our DFT code's by a mean 0.004 eV (0.6% of their mean size), and by at most 0.03."], "outcome": "The top is a saddle that was converged on DFT's forces, with a negative curvature along its mode. DFT relaxations from its two sides gave the structures before and after it. Those could stop at 0.05 eV/Å, so either may be a shelf and no true minimum.", "top_above_the_reactants_eV": {"rev-vdW-DF2": 0.59, "r²SCAN+rVV10": 0.5, "optB88-vdW": 0.62, "RPBE": 0.42, "range": "0.20 eV, 38% of their mean size (0.12 eV without RPBE)"}, "top_above_the_free_molecule_eV": {"rev-vdW-DF2": -6.58, "r²SCAN+rVV10": -7.5, "optB88-vdW": -6.35, "RPBE": -3.12, "range": "4.38 eV, 74% of their mean size (1.15 eV without RPBE)", "signs": "agree"}, "reaction_energy_eV": {"rev-vdW-DF2": -1.48, "r²SCAN+rVV10": -1.71, "optB88-vdW": -1.28, "RPBE": -0.7, "range": "1.01 eV, 78% of their mean size (0.43 eV without RPBE)", "signs": "agree"}, "rates": {"about": "By transition-state theory, at kT/h over the highest in free energy of the top and the two sides, with no tunnelling, diffusion or count of equivalent paths. Where two fragments meet, a constant is per site, and is to be multiplied by both coverages. The adsorbate's atoms vibrate harmonically on a rigid slab, with imaginary modes and those under 50 cm⁻¹ raised to that, which understates the entropy of what is loosely bound.", "°C": [200, 300, 400], "forward": {"rev-vdW-DF2_zero_point_change_to_the_top_eV": -0.11, "rev-vdW-DF2_prefactor_over_the_top_at_300_°C_per_s": "6.5e+12", "log10_rate_constant_per_s": {"rev-vdW-DF2": [7.7, 8.6, 9.3], "r²SCAN+rVV10": [8.6, 9.4, 9.9], "optB88-vdW": [7.3, 8.4, 9.1], "RPBE": [9.5, 10.1, 10.6], "range": [2.2, 1.7, 1.5], "range_without_RPBE": [1.3, 1.0, 0.8]}}, "backward": {"rev-vdW-DF2_zero_point_change_to_the_top_eV": 0.04, "rev-vdW-DF2_prefactor_over_the_top_at_300_°C_per_s": "7.4e+14", "log10_rate_constant_per_s": {"rev-vdW-DF2": [-7.7, -3.7, -0.8], "r²SCAN+rVV10": [-9.2, -4.9, -1.9], "optB88-vdW": [-5.9, -2.2, 0.4], "RPBE": [2.4, 4.7, 6.3], "range": [11.6, 9.6, 8.2], "range_without_RPBE": [3.3, 2.7, 2.3]}}, "from_the_gas": {"about": "Of an ideal gas that is trapped at every collision, and then either leaves or takes this step, on 15 sites a nm².", "collisions_per_site_and_s_at_10_Pa": [4500.0, 4100.0, 3700.0], "log10_chance_per_collision": {"rev-vdW-DF2": [0.0, 0.0, 0.0], "r²SCAN+rVV10": [0.0, 0.0, 0.0], "optB88-vdW": [0.0, 0.0, 0.0], "RPBE": [0.0, 0.0, 0.0], "range": [0.0, 0.0, 0.0], "range_without_RPBE": [0.0, 0.0, 0.0]}}}, "in_rev-vdW-DF2": {"apart": {"MoO2(acac)2*": "Mo to 6 Mo; O to 2 Mo (×3); C to 1 Mo; C to 3 Mo; H to 1 Mo; C to 2 Mo; O to 3 Mo", "MoO2(CH3C(O)CHC(CH2)O)(acac)*": "Mo to 6 Mo; C to 2 Mo (×2); H to 1 Mo (×2); C to 1 Mo (×5); O to 2 Mo (×3); O to 1 Mo; O to 3 Mo", "H*": "H to 2 Mo"}, "along_the_path": {"before": {"eV_against_the_top_on_the_structures_mesh": -0.14, "parting_C2–H5_Å": 1.14, "bonded": "Mo to 6 Mo; C to 2 Mo; O to 1 Mo (×2); C to 1 Mo; C to 3 Mo; H to 1 Mo; O to 2 Mo (×2); O to 3 Mo"}, "top": {"eV_against_the_top_on_the_structures_mesh": 0.0, "parting_C2–H5_Å": 1.4, "bonded": "Mo to 6 Mo; C to 1 Mo (×2); H to 1 Mo; C to 2 Mo (×2); O to 1 Mo (×2); O to 2 Mo (×2); O to 3 Mo"}, "after": {"eV_against_the_top_on_the_structures_mesh": -0.74, "parting_C2–H5_Å": 2.44, "bonded": "Mo to 6 Mo; C to 1 Mo (×3); H to 2 Mo; O to 1 Mo (×2); C to 3 Mo; O to 2 Mo (×2); O to 3 Mo"}}, "at_the_top": {"bonds_to_the_slab_Å": {"Mo1–Mo(s)": [2.63, 2.75, 2.82, 2.96, 3.17, 3.38], "C2–Mo(s)": [2.4], "H5–Mo(s)": [1.85], "C6–Mo(s)": [2.59, 2.6], "O7–Mo(s)": [2.17], "C8–Mo(s)": [2.28], "C10–Mo(s)": [2.43, 2.69], "O15–Mo(s)": [2.11], "O21–Mo(s)": [2.09, 2.38], "O30–Mo(s)": [2.07, 2.15, 2.15], "O31–Mo(s)": [1.92, 2.15]}, "own_bonds_Å": {"C2–H5": 1.4, "C2–C6": 1.48, "Mo1–O7": 2.22, "C6–O7": 1.38, "C6–C8": 1.45, "C8–C10": 1.44, "C10–C11": 1.51, "Mo1–O15": 2.08, "C10–O15": 1.41, "C16–C20": 1.5, "C20–O21": 1.31, "C20–C22": 1.41, "C22–C24": 1.43, "C24–C25": 1.52, "Mo1–O29": 2.15, "C24–O29": 1.27, "Mo1–O30": 2.12, "Mo1–O31": 2.07}, "bader_charge_e": -3.3, "bader_charges_e": {"Mo1": 1.42, "C2": -0.13, "C6": 0.39, "O7": -1.1, "C8": -0.18, "C10": 0.3, "C11": -0.01, "O15": -1.08, "C16": 0.02, "C20": 0.67, "O21": -1.2, "C22": -0.06, "C24": 0.82, "C25": 0.02, "O29": -1.14, "O30": -1.09, "O31": -1.05}, "work_function_eV": {"clean": 4.46, "with_it": 3.61}, "d_band_centre_of_the_bonded_atoms_when_clean_eV": -0.18, "largest_move_of_a_slab_atom_Å": 0.23, "wavenumbers_cm-1": "899i 33 47 58 66 94 123 125 138 141 146 162 177 188 192 209 216 233 236 245 253 256 273 281 324 346 368 379 383 401 425 429 431 445 475 487 522 524 558 570 590 620 629 652 687 785 801 823 852 879 934 964 997 998 1011 1013 1024 1060 1083 1106 1160 1183 1224 1229 1242 1341 1344 1348 1362 1370 1381 1409 1412 1416 1424 1445 1454 1471 1516 1680 2601 2918 2919 2950 2963 2966 3006 3021 3035 3039 3046 3049 3091", "structure_Å": "Mo1 0.00 0.00 1.00; C2 -4.16 1.35 2.33; H3 -4.32 0.35 2.75; H4 -4.45 2.14 3.04; H5 -5.32 1.22 1.56; C6 -2.79 1.51 1.81; O7 -2.14 0.34 1.46; C8 -2.06 2.72 2.14; H9 -2.52 3.37 2.89; C10 -0.70 3.03 1.79; C11 0.03 4.06 2.61; H12 0.83 4.62 2.04; H13 -0.66 4.79 3.06; H14 0.61 3.56 3.41; O15 0.19 2.05 1.33; C16 4.24 -3.52 3.22; H17 5.18 -3.22 2.74; H18 4.37 -3.54 4.30; H19 4.01 -4.54 2.85; C20 3.14 -2.59 2.78; O21 2.99 -2.60 1.48; C22 2.44 -1.84 3.74; H23 2.81 -2.12 4.73; C24 1.44 -0.83 3.86; C25 1.08 -0.44 5.28; H26 1.73 -0.90 6.04; H27 1.12 0.65 5.38; H28 0.04 -0.74 5.47; O29 0.79 -0.16 3.00; O30 2.09 0.08 0.65; O31 -0.02 -2.02 1.46; Mo(s) -0.74 -0.96 -1.54; Mo(s) 1.64 0.45 -1.42; Mo(s) -2.65 0.63 -0.63; Mo(s) -0.34 2.12 -0.72; Mo(s) 1.62 -1.85 0.08; Mo(s) -0.69 -3.18 0.08; Mo(s) -4.64 2.18 0.13; Mo(s) -2.31 3.67 0.08; Mo(s) 3.82 -3.36 -0.62; Mo(s) 4.12 -0.23 0.02"}}, "notes": ["Whatever has over nine atoms other than H is in a wider cell than the rest. Each energy is taken against its own cell's clean slab."], "run_times": ["a search for a fragment's poses with the learned potential PET-MAD (130 atoms): 2,681 s on 16 vCPUs (Intel Xeon).", "a search for a step's saddles with the learned potential PET-MAD, 2 runs (130 atoms): 1,480 to 1,515 s each on 16 vCPUs (AMD EPYC).", "rev-vdW-DF2 search for a saddle and its ends in our DFT code, with the learned potential PET-MAD choosing the steps, 3 runs (130 atoms): 5,911 to 6,369 s each on 16 vCPUs (AMD EPYC, Intel Xeon).", "rev-vdW-DF2 relaxation of a slab in our DFT code (99 atoms): 82 s on 16 vCPUs (AMD EPYC).", "rev-vdW-DF2 single point on a slab in our DFT code, with a search for lower electronic states, 3 runs (99 to 130 atoms): 55 to 1,442 s each on 16 vCPUs (AMD EPYC, Intel Xeon).", "r²SCAN+rVV10 single point on a slab in our DFT code, with a search for lower electronic states, 2 runs (99 to 130 atoms): 239 to 626 s each on 16 vCPUs (AMD EPYC, Intel Xeon).", "optB88-vdW single point on a slab in our DFT code, with a search for lower electronic states, 2 runs (99 to 130 atoms): 74 to 105 s each on 16 vCPUs (AMD EPYC).", "RPBE single point on a slab in our DFT code, with a search for lower electronic states, 2 runs (99 to 130 atoms): 40 to 111 s each on 16 vCPUs (AMD EPYC).", "searches for saddles and their ends with a learned potential, and not DFT (130 atoms): 26 s on one shared H100.", "rev-vdW-DF2 force constants of an adsorbate by finite differences in our DFT code, 6 runs (130 atoms): 1,143 to 1,915 s each on 16 vCPUs (AMD EPYC, Intel Xeon)."]}